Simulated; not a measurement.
{"material": "amorphous SiO₂/largely crystalline HfO₂ with an oxide layer of 75% Nb and 25% Th", "family": "dipole layers between amorphous silica and largely crystalline hafnia", "design": {"dopant": "Nb", "codopant": "Th", "share": 25}, "added_cations_1e14_per_cm2": {"Nb": 5.44, "Th": 1.81}, "method": "Learned potentials made this structure. NEP89 quenched the two films, and PET-MAD relaxed them, and then, with every mass set to 25 u, melted the middle of the stack at 5000 K, held it at 3200 K for 4.5 ps, cooled it to 1400 K in 9 ps and then to 100 K, and relaxed it. r²SCAN at 500 eV (PAW, Γ point, dipole correction) then relaxed it for up to 12 steps, towards 0.12 eV/Å. Atoms tagged 0 stayed where the potentials put them, and those tagged 2 moved as one body. The undoped stacks' and crystalline oxides' values were calculated beforehand in the DFT code, with the same PAW files. A threshold shift is the vacuum step of a blank, which is the same stack with a layer of HfO₂, less this stack's.", "check_against_measurements": "This method missed its check: for six elements, differences between mean shifts were 0.32 V off, where 0.25 was allowed and predicting no change gives 0.44. That supports a large change's direction, and not its size. The other quantities are unchecked. No measured shift was compared for Nb. No measured shift was compared for Th.", "limits": "There is no silicon channel, gate metal or fixed charge, and the layer was put at the interface by hand. The potentials have no explicit long-range electrostatics. PET-MAD's energies favour large dipoles more than r²SCAN's do, so it probably exaggerates differences between layers. The slab's free faces can set its gap. The melt's height is fixed by an assumed volume for each oxide, which the added thickness mostly repeats.", "note": "This is one small glass. Its step scatters from glass to glass by 0.6 to 1.2 V, depending on the layer, so only the mean of many is a prediction. A state's shares are as the DFT code divides it among the atoms, and another division would give other shares.", "zero_of_the_shifts": "The blank only adds HfO₂ to HfO₂, which should shift nothing, yet its vacuum step lies 0.26 ± 0.05 V from that of the stack with no layer, for an unknown cause. So the zero of these shifts is unsure by about that much, and those from the blank were mostly more negative than the measured ones. This layer's mean shift is negative from the blank and positive from the stack with no layer, so the calculation doesn't show which way it moves a threshold.", "threshold_shift_of_all_cells_V": {"mean": -0.131, "standard_error": 0.058, "cells": 126, "mean_from_the_stack_with_no_layer": 0.15}, "r2SCAN": {"vacuum_step_hafnia_less_silica_eV": -1.371, "slab_gap_eV": 3.432, "highest_filled_state_shares": {"Si": 0.0, "O": 0.95, "Hf": 0.05, "Nb": 0.0, "Th": 0.0}, "lowest_empty_state_shares": {"Si": 0.01, "O": 0.32, "Hf": 0.02, "Nb": 0.64, "Th": 0.02}, "threshold_shift_V": -0.229, "largest_force_left_eV_per_angstrom": 0.065, "dopants": {"Nb": {"effective_coordination_number": 4.23, "oxygen_bond_angstrom": 1.882, "share_of_its_oxygens_on_Si": 0.35, "share_of_its_oxygens_on_Hf": 0.26}, "Th": {"effective_coordination_number": 6.61, "oxygen_bond_angstrom": 2.385, "share_of_its_oxygens_on_Si": 0.31, "share_of_its_oxygens_on_Hf": 0.38}}, "Si_O_Si_bridges": 42, "oxygens_on_one_Si": 12, "O_O_bonds": 0}, "structure_from_the_learned_potentials": {"cell_angstrom": [10.5, 10.5, 30.0], "elements": "Si Si Si Si O Si O O O O O O O O Si O Si O O O O Si Si O Si O Si Si O Si O Si O O Si O O Si Si O Si O O O Si O Si O O O O O O O O Si O O O Si O O O O O O Si O O O Si O O O O Hf Hf Hf O O Hf O Hf O Hf O O Hf O O Hf Hf O O Hf Hf O O Hf Hf O O O O Hf O O Hf O Hf O O Hf O O O O O O O Hf O O O O Hf Hf O O O O O Hf Hf O O O O O O O O Hf Hf O O Nb O O Nb Th O O Nb O O O O O O Nb O O O O Th Nb Nb O O O", "tags": "101101010100101010011001100100000010100100011100110111110010110101011110122222222111122111122121111111221112212121212212111211212211122212122222111111111111111111111111111", "positions_angstrom": [[5.258, 10.191, 11.923], [0.029, 0.477, 6.366], [4.066, 2.352, 12.029], [1.934, 2.342, 10.02], [0.359, 4.674, 5.726], [9.446, 2.53, 11.074], [9.82, 3.483, 7.748], [8.781, 1.257, 11.789], [0.684, 6.24, 7.936], [6.83, 9.874, 11.931], [0.181, 1.954, 5.714], [3.672, 9.9, 8.018], [0.042, 7.473, 10.105], [10.15, 7.222, 5.737], [4.271, 3.978, 9.629], [7.643, 7.976, 5.815], [10.326, 6.107, 9.286], [6.54, 6.491, 7.613], [8.519, 3.264, 5.446], [4.596, 10.138, 10.453], [1.441, 8.311, 12.154], [5.299, 6.483, 8.625], [2.772, 0.63, 7.416], [5.825, 0.277, 19.088], [8.384, 10.192, 11.577], [7.267, 3.893, 7.668], [9.726, 9.904, 8.886], [10.242, 5.061, 11.944], [4.418, 3.445, 8.117], [9.18, 8.419, 6.242], [9.658, 9.838, 5.566], [4.358, 3.107, 6.546], [4.987, 6.878, 5.534], [2.139, 1.494, 8.644], [6.417, 2.997, 16.925], [1.559, 10.446, 6.574], [4.424, 9.179, 12.893], [0.732, 6.16, 6.306], [6.57, 6.749, 6.025], [5.188, 7.978, 9.234], [3.713, 6.039, 6.197], [9.44, 8.628, 7.861], [3.912, 6.239, 7.801], [4.888, 3.088, 10.837], [4.016, 9.08, 9.376], [9.049, 6.134, 12.218], [8.556, 4.02, 8.623], [9.779, 0.637, 7.81], [5.006, 1.153, 12.561], [10.227, 7.416, 14.599], [2.232, 6.563, 5.804], [0.359, 2.241, 10.341], [5.192, 5.325, 9.741], [0.273, 5.02, 10.408], [8.419, 3.143, 9.966], [1.2, 8.518, 10.526], [7.074, 5.351, 5.375], [8.817, 5.601, 8.946], [9.704, 3.582, 12.278], [9.993, 3.36, 6.137], [2.367, 0.098, 14.122], [2.699, 1.764, 11.35], [3.708, 4.437, 5.849], [0.586, 9.86, 9.816], [3.584, 1.677, 6.458], [2.473, 2.586, 15.696], [7.146, 3.866, 6.043], [2.637, 3.828, 9.836], [2.666, 8.331, 9.878], [8.524, 9.946, 9.964], [3.573, 9.565, 14.227], [5.812, 2.971, 5.813], [2.114, 2.901, 18.724], [0.673, 6.722, 24.572], [7.677, 6.721, 24.565], [4.176, 0.103, 23.095], [5.925, 2.767, 24.195], [7.676, 0.104, 23.096], [5.926, 4.238, 22.803], [9.428, 6.766, 22.61], [9.425, 2.767, 24.202], [2.588, 0.17, 19.05], [4.25, 9.51, 19.523], [5.831, 8.254, 19.048], [0.931, 9.444, 18.666], [5.927, 6.765, 22.61], [9.426, 4.238, 22.811], [0.661, 4.435, 19.404], [9.46, 8.734, 18.987], [4.176, 5.57, 20.9], [7.549, 9.515, 19.246], [7.676, 5.352, 23.092], [7.672, 3.915, 24.623], [0.729, 5.714, 21.0], [0.676, 5.354, 23.098], [4.206, 4.344, 19.053], [4.119, 2.859, 20.453], [2.843, 8.151, 18.731], [7.906, 4.496, 19.165], [2.312, 1.651, 20.456], [7.223, 1.639, 16.526], [4.816, 7.368, 16.55], [2.422, 1.518, 22.613], [2.425, 9.491, 22.811], [9.408, 1.72, 20.436], [0.492, 0.858, 17.587], [3.022, 5.59, 14.708], [0.674, 0.105, 23.098], [5.928, 1.515, 22.612], [5.96, 6.868, 20.53], [2.422, 6.769, 22.614], [2.438, 5.604, 19.005], [4.176, 5.353, 23.094], [5.945, 5.39, 19.083], [4.177, 6.72, 24.568], [5.508, 3.3, 15.591], [9.425, 9.489, 22.806], [4.176, 3.912, 24.621], [4.156, 0.4, 21.034], [5.926, 9.487, 22.806], [5.867, 1.73, 20.444], [7.696, 0.368, 20.954], [7.698, 5.632, 20.954], [0.675, 1.472, 24.573], [9.599, 3.172, 18.907], [9.532, 7.225, 20.497], [2.426, 2.766, 24.198], [0.69, 2.946, 20.824], [7.674, 9.163, 24.623], [0.672, 9.164, 24.624], [3.804, 3.3, 13.33], [8.693, 0.716, 18.685], [2.524, 6.979, 20.548], [2.424, 8.017, 24.199], [4.176, 9.162, 24.622], [0.676, 3.915, 24.625], [7.693, 8.114, 20.727], [7.676, 1.472, 24.572], [2.738, 8.137, 14.558], [4.175, 1.47, 24.567], [2.426, 4.239, 22.809], [9.425, 1.518, 22.616], [5.926, 8.015, 24.195], [9.425, 8.016, 24.196], [9.275, 10.264, 15.568], [7.534, 2.905, 20.395], [9.017, 1.074, 16.795], [9.521, 5.78, 19.072], [7.49, 4.125, 17.266], [8.566, 6.818, 13.956], [0.403, 9.481, 14.245], [0.849, 4.521, 17.207], [1.122, 8.57, 16.869], [1.098, 2.697, 16.966], [4.703, 9.876, 15.375], [5.497, 2.833, 18.289], [9.954, 2.498, 15.98], [9.32, 9.351, 12.59], [7.214, 9.273, 17.123], [7.011, 7.941, 14.489], [3.772, 3.867, 15.178], [0.89, 8.184, 20.399], [3.767, 4.68, 16.993], [1.028, 5.445, 12.844], [0.54, 0.418, 20.723], [2.576, 6.807, 16.802], [6.024, 8.596, 15.932], [2.424, 6.698, 13.072], [8.26, 5.413, 14.86], [4.177, 8.137, 20.975], [3.667, 6.331, 11.984]]}, "structure_after_r2SCAN": {"cell_angstrom": [10.5, 10.5, 30.0], "elements": "Si Si Si Si O Si O O O O O O O O Si O Si O O O O Si Si O Si O Si Si O Si O Si O O Si O O Si Si O Si O O O Si O Si O O O O O O O O Si O O O Si O O O O O O Si O O O Si O O O O Hf Hf Hf O O Hf O Hf O Hf O O Hf O O Hf Hf O O Hf Hf O O Hf Hf O O O O Hf O O Hf O Hf O O Hf O O O O O O O Hf O O O O Hf Hf O O O O O Hf Hf O O O O O O O O Hf Hf O O Nb O O Nb Th O O Nb O O O O O O Nb O O O O Th Nb Nb O O O", "tags": "101101010100101010011001100100000010100100011100110111110010110101011110122222222111122111122121111111221112212121212212111211212211122212122222111111111111111111111111111", "positions_angstrom": [[5.275, 10.23, 11.886], [0.029, 0.477, 6.366], [4.06, 2.367, 12.01], [1.935, 2.346, 10.014], [0.359, 4.674, 5.726], [9.45, 2.541, 11.075], [9.82, 3.483, 7.748], [8.801, 1.26, 11.79], [0.684, 6.24, 7.936], [6.839, 9.907, 11.939], [0.181, 1.954, 5.714], [3.672, 9.9, 8.018], [0.081, 7.475, 10.092], [10.15, 7.222, 5.737], [4.272, 3.98, 9.623], [7.643, 7.976, 5.815], [10.326, 6.109, 9.283], [6.54, 6.491, 7.613], [8.519, 3.264, 5.446], [4.651, 10.185, 10.403], [1.442, 8.394, 12.114], [5.299, 6.483, 8.625], [2.772, 0.63, 7.416], [5.733, 0.581, 18.921], [8.4, 10.194, 11.598], [7.267, 3.893, 7.668], [9.726, 9.904, 8.886], [10.244, 5.078, 11.925], [4.418, 3.445, 8.117], [9.18, 8.419, 6.242], [9.658, 9.838, 5.566], [4.358, 3.107, 6.546], [4.987, 6.878, 5.534], [2.139, 1.494, 8.644], [6.349, 3.282, 16.802], [1.559, 10.446, 6.574], [4.401, 9.198, 12.798], [0.732, 6.16, 6.306], [6.57, 6.749, 6.025], [5.2, 7.981, 9.228], [3.713, 6.039, 6.197], [9.44, 8.628, 7.861], [3.912, 6.239, 7.801], [4.896, 3.076, 10.814], [4.045, 9.098, 9.37], [9.071, 6.176, 12.175], [8.556, 4.02, 8.623], [9.779, 0.637, 7.81], [5.002, 1.177, 12.558], [10.344, 7.445, 14.574], [2.232, 6.563, 5.804], [0.363, 2.244, 10.345], [5.196, 5.324, 9.738], [0.269, 5.008, 10.386], [8.419, 3.143, 9.967], [1.22, 8.546, 10.487], [7.074, 5.351, 5.375], [8.817, 5.601, 8.946], [9.71, 3.599, 12.276], [9.993, 3.36, 6.137], [2.399, 0.195, 14.062], [2.702, 1.754, 11.337], [3.708, 4.437, 5.849], [0.602, 9.877, 9.782], [3.584, 1.677, 6.458], [2.348, 2.783, 15.585], [7.146, 3.866, 6.043], [2.639, 3.833, 9.836], [2.695, 8.358, 9.872], [8.545, 9.934, 9.984], [3.587, 9.639, 14.139], [5.812, 2.971, 5.813], [1.988, 3.192, 18.578], [0.572, 7.073, 24.408], [7.576, 7.072, 24.401], [4.075, 0.454, 22.93], [5.824, 3.118, 24.031], [7.575, 0.456, 22.932], [5.824, 4.589, 22.638], [9.327, 7.117, 22.445], [9.324, 3.118, 24.037], [2.481, 0.476, 18.897], [4.146, 9.823, 19.34], [5.731, 8.558, 18.876], [0.849, 9.75, 18.489], [5.826, 7.116, 22.445], [9.325, 4.589, 22.646], [0.564, 4.75, 19.264], [9.379, 9.035, 18.823], [4.079, 5.905, 20.743], [7.46, 9.824, 19.078], [7.575, 5.704, 22.928], [7.571, 4.266, 24.458], [0.63, 6.053, 20.838], [0.575, 5.706, 22.933], [4.127, 4.645, 18.917], [4.013, 3.173, 20.3], [2.725, 8.446, 18.541], [7.814, 4.813, 19.016], [2.21, 1.966, 20.296], [7.145, 1.922, 16.417], [4.718, 7.479, 16.507], [2.321, 1.869, 22.448], [2.324, 9.842, 22.647], [9.305, 2.035, 20.27], [0.387, 1.167, 17.446], [3.001, 5.742, 14.607], [0.573, 0.456, 22.933], [5.826, 1.866, 22.448], [5.864, 7.193, 20.367], [2.321, 7.12, 22.45], [2.35, 5.895, 18.863], [4.075, 5.704, 22.929], [5.855, 5.699, 18.943], [4.076, 7.071, 24.403], [5.446, 3.551, 15.464], [9.324, 9.84, 22.642], [4.075, 4.263, 24.456], [4.063, 0.718, 20.855], [5.825, 9.838, 22.641], [5.776, 2.035, 20.272], [7.591, 0.703, 20.79], [7.611, 5.967, 20.79], [0.574, 1.823, 24.408], [9.515, 3.487, 18.741], [9.438, 7.55, 20.33], [2.324, 3.118, 24.033], [0.592, 3.282, 20.685], [7.573, 9.514, 24.458], [0.571, 9.516, 24.459], [3.763, 3.372, 13.257], [8.608, 1.016, 18.531], [2.426, 7.307, 20.384], [2.323, 8.368, 24.035], [4.075, 9.513, 24.457], [0.575, 4.266, 24.461], [7.596, 8.44, 20.561], [7.575, 1.823, 24.407], [2.728, 8.24, 14.493], [4.074, 1.821, 24.402], [2.325, 4.59, 22.644], [9.324, 1.869, 22.451], [5.825, 8.366, 24.031], [9.324, 8.367, 24.031], [9.212, 10.535, 15.406], [7.445, 3.226, 20.236], [8.933, 1.338, 16.628], [9.431, 6.096, 18.912], [7.385, 4.451, 17.119], [8.668, 6.82, 13.95], [0.416, 9.576, 14.285], [0.79, 4.859, 17.041], [1.027, 8.9, 16.663], [0.971, 3.013, 16.828], [4.763, 9.919, 15.242], [5.435, 3.13, 18.173], [9.836, 2.81, 15.859], [9.313, 9.343, 12.614], [7.199, 9.481, 16.99], [7.054, 7.833, 14.56], [3.691, 4.027, 15.068], [0.801, 8.517, 20.239], [3.659, 4.862, 16.882], [1.036, 5.481, 12.801], [0.438, 0.745, 20.559], [2.452, 6.988, 16.665], [6.017, 8.628, 15.895], [2.387, 6.794, 12.975], [8.495, 5.353, 14.774], [4.072, 8.472, 20.801], [3.613, 6.398, 11.878]]}, "run_times": ["melt and quench of 2 cells with the learned potential PET-MAD, 64 runs (171 atoms): 2,318 to 5,538 s each on 4 vCPUs (AMD EPYC, Intel Xeon).", "r²SCAN relaxation, 128 runs (171 atoms): 137 to 704 s each on 16 vCPUs (AMD EPYC, Intel Xeon).", "HSE06 single point, 4 runs (171 atoms): 494 to 1,164 s each on 16 vCPUs (AMD EPYC, Intel Xeon)."]}